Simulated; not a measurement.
{"formula": "MnGaPa2O8", "space_group": "C2/m", "property": "band gap", "method": {"name": "HSE06, without phonons or spin–orbit coupling, but for the values that name the coupling", "program": "dft", "known_error": "In our tests on 44 magnetic insulators of 3d metals, HSE06 missed the measured gap, mostly an edge of absorption, by 0.7 eV on average, and was usually too wide."}, "notes": ["Whether the gap is direct is judged in the zone of the magnetic cell, which is twice as large as the crystal's primitive cell and folds its bands.", "Excitations within a partly filled d shell can absorb light far below this gap.", "That is with the moments along c, and is only an estimate, since a magnet's band edges may be other states in the two methods.", "The remaining notes are on the crystal's structure and ground state.", "Few compounds of Pa have been made, so a missing competing phase is likelier than usual.", "r²SCAN can choose the wrong magnetic order, or give one to a crystal that really has none."], "structure": {"cell": {"a": 6.772, "b": 6.432, "c": 7.148, "beta": 95.26}, "sites": [["Mn", "2a", 0, 0, 0], ["Ga", "2c", 0, 0, 0.5], ["Pa", "4i", 0.4945, 0, 0.2512], ["O", "4g", 0, 0.2935, 0], ["O", "4h", 0, 0.2956, 0.5], ["O", "4i", 0.1787, 0, 0.2286], ["O", "4i", 0.1994, 0, 0.7119]], "relaxed_in": "r²SCAN", "starting_structure": "a calculated one from the Alexandria database"}, "values": {"band_gap_eV": 3.4, "gap_type": "indirect", "least_direct_gap_eV": 3.53, "band_gap_with_spin_orbit_eV": 3.33}, "ground_state": {"method": "r²SCAN", "program": "dft", "energy_above_hull_meV_per_atom": 114, "band_gap_eV": 2.15, "band_gap_with_spin_orbit_eV": 2.08, "magnetic_order": "antiferromagnetic"}, "notes_on_the_results": {"notes": ["The gap with spin–orbit coupling is HSE06's, less the 0.07 eV that the coupling takes from the gap in r²SCAN on this structure."]}, "run_times": {"this_property": ["HSE06 single point with band energies (24 atoms, 30 k-points, bands at 5 k-points, spin-polarised): 9.3 min on 16 vCPUs (Intel Xeon)."]}}